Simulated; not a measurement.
{"formula": "Au4Ga2Bi3", "space_group": "C2/m", "property": "electric field gradients and quadrupole couplings", "method": {"name": "r²SCAN", "program": "dft", "known_error": "These runs use's own PAW data, which differ from the ground state's."}, "notes": ["Spin–orbit coupling is left out, which can move the gradients at and beside Au and Bi. In our tests it moved some heavy elements' by next to nothing, and Bi's in Bi₂Se₃ by over half."], "caution": "Some of these results are doubtful; see the notes after them.", "structure": {"cell": {"a": 12.453, "b": 4.067, "c": 8.728, "beta": 113.14}, "sites": [["Au", "4i", 0.0784, 0, 0.3852], ["Au", "4i", 0.3077, 0, 0.9213], ["Ga", "4i", 0.2926, 0, 0.6232], ["Bi", "2a", 0, 0, 0], ["Bi", "4i", 0.3909, 0, 0.2748]], "relaxed_in": "r²SCAN", "starting_structure": "a calculated one from the Alexandria database"}, "values": {"sites": {"Au1": {"Vzz_1e21_V_per_m2": 16.3, "asymmetry": 0.78, "isotope": "197Au", "quadrupole_coupling_size_MHz": 215, "highest_NQR_line_MHz": 118}, "Au2": {"Vzz_1e21_V_per_m2": -16.7, "asymmetry": 0.18, "isotope": "197Au", "quadrupole_coupling_size_MHz": 220, "highest_NQR_line_MHz": 111}, "Ga": {"Vzz_1e21_V_per_m2": -2.71, "asymmetry": 0.12, "isotope": "69Ga", "quadrupole_coupling_size_MHz": 11.2, "highest_NQR_line_MHz": 5.62}, "Bi1": {"Vzz_1e21_V_per_m2": 15.2, "asymmetry": 0.15, "Vzz_axis": "at 77° to its shortest bond (to Au)", "isotope": "209Bi", "quadrupole_coupling_size_MHz": 155, "highest_NQR_line_MHz": 25.8}, "Bi2": {"Vzz_1e21_V_per_m2": -16.8, "asymmetry": 0.02, "Vzz_axis": "at 26° to its shortest bond (to Au)", "isotope": "209Bi", "quadrupole_coupling_size_MHz": 172, "highest_NQR_line_MHz": 28.6}}}, "ground_state": {"method": "r²SCAN", "program": "dft", "energy_above_hull_meV_per_atom": 71, "magnetic_order": "none"}, "notes_on_the_results": {"notes": ["The gradients are for atoms at rest. Vzz is the tensor's principal value of largest size. A coupling is the size of eQVzz/h, for the isotope's tabulated quadrupole moment Q (Stone, IAEA, INDC(NDS)-0833, 2021, and for Bi arXiv:2503.19488). A site's number counts its element's sites in the structure's order.", "At Bi1, a coarser mesh of k-points changes the gradient by 5%.", "By Löwdin's projections in the DFT code, Bi1's p orbital along the axis of Vzz holds 0.96 electrons, and the two across it 1.02 each on average; Bi2's p orbital along the axis of Vzz holds 1.15 electrons, and the two across it 1.03 each on average. These counts move charge from anions to cations, so they compare only between sites with like neighbours, and to about 0.03 electron. In our tests an imbalance of under 0.2 electron followed the gradient poorly.", "The gradient at Au1 and Au2 is less sure than the known error says. Those of linear gold(I) were 11 to 38% too small, and those of square-planar gold(III) up to 1.9 mm/s off, most of all where the measured one is near zero.", "At Au1, Au2 and Ga, a coarser mesh of k-points may change the gradient by up to a quarter, or by 0.04 × 10²¹ V/m² where it is small."]}, "run_times": {"this_property": ["r²SCAN single point with electric field gradients (9 atoms, 1,920 k-points): 57 s on 16 vCPUs (Intel Xeon).", "r²SCAN single point with electric field gradients on a coarser k-mesh as a check (9 atoms, 972 k-points): 1.8 min on 4 vCPUs (Intel Xeon).", "r²SCAN single point (9 atoms, 480 k-points): 16 s on 16 vCPUs (AMD EPYC).", "Together these used 27 vCPU-minutes."]}}